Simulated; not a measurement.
{"formula": "Cs2TiTeS2", "space_group": "Cmcm", "property": "relaxed structure and formation energy", "method": {"name": "r²SCAN+rVV10", "program": "dft"}, "notes": ["A learned potential took the relaxation's first steps, and DFT finished it. No distortion of lower symmetry was looked for, except any that an order of spins or orbitals brings, so the crystal may be unstable against one.", "The values with spin–orbit coupling rest on a further run, with no atom moved. All the others leave it out.", "The hull is built from a list of measured and predicted phases of these elements, in the same method. Most of those were relaxed by a learned potential and then loosely by DFT, which in a few left the potential's cell as it was.", "In our tests the cohesive energies of 22 transition metals missed by 0.4 eV per atom on average, and a compound carries its elements' errors in proportion.", "The formation energy is relative to bcc Cs, ω-Ti (lower in r²SCAN+rVV10 than its usual form), trigonal Te and orthorhombic S₈.", "Our list of phases has no other structure of this formula, so none was compared.", "The gap in r²SCAN+rVV10 is typically 20 to 30% too narrow, by our tests."], "values": {"formation_energy_eV_per_atom": -1.538, "energy_above_hull_meV_per_atom": 0, "cohesive_energy_eV_per_atom": 4.06, "band_gap_eV": 1.25, "gap_is_direct": true, "least_direct_gap_eV": 1.25, "density_g_per_cm3": 4.2, "volume_Å3_per_atom": 33.27, "magnetic_order": "none", "formation_energy_with_spin_orbit_eV_per_atom": -1.537, "band_gap_with_spin_orbit_eV": 1.21, "least_direct_gap_with_spin_orbit_eV": 1.21, "dimensions_of_bonding": 3, "is_polar": false, "nearest_neighbours_Å": {"Ti–S": 2.39, "Ti–Te": 2.61, "Cs–S": 3.5}, "neighbours": {"Cs": "4 S (2 at 3.50 and 2 at 3.55 Å), 4 Te (2 at 3.90, 1 at 3.96 and 1 at 4.40 Å), 3 Cs (2 at 4.13 and 1 at 4.14 Å) and 2 Ti at 4.28 and 4.29 Å", "Ti": "4 S at 2.39 Å and 1 Te at 2.61 Å [TiS₄Te square pyramid]", "Te": "1 Ti at 2.61 Å and 8 Cs (4 at 3.90, 2 at 3.96 and 2 at 4.40 Å)", "S": "2 Ti at 2.39 Å (96° apart) and 4 Cs (2 at 3.50 and 2 at 3.55 Å)"}, "shortest_distances_of_other_pairs_Å": {"Ti–Ti": 3.54}, "lowest_mixture_of_other_formulas": [{"formula": "Cs2TiS3", "space_group": "Cmcm", "share_of_atoms": 0.462, "formation_energy_eV_per_atom": -1.66, "structure_is_from": "the Materials Project"}, {"formula": "Cs4TiTe4", "space_group": "P4_2/nmc", "share_of_atoms": 0.231, "formation_energy_eV_per_atom": -1.223, "structure_is_from": "our own calculations"}, {"formula": "CsTi5S8", "space_group": "C2/m", "share_of_atoms": 0.179, "formation_energy_eV_per_atom": -1.693, "structure_is_by_analogy": true}, {"formula": "Cs2Te2", "space_group": "Pbam", "share_of_atoms": 0.128, "formation_energy_eV_per_atom": -1.103, "structure_is_from": "the Materials Project"}], "energy_above_that_mixture_meV_per_atom": -45}, "structure": {"cell": {"a": 12.417, "b": 9.73, "c": 6.61}, "sites": [["Cs", "8g", 0.1665, 0.1804, 0.25], ["Ti", "4c", 0, 0.5656, 0.25], ["Te", "4c", 0, 0.8337, 0.25], ["S", "8e", 0.3708, 0, 0]], "relaxed_in": "r²SCAN+rVV10", "before_relaxation": {"source": "a calculated one, made by putting other elements into a structure from the Materials Project or the Crystallography Open Database and relaxing it with the learned potential PET-OMat", "space_group": "Cmcm", "cell": {"a": 12.816, "b": 9.889, "c": 6.649}, "sites": [["Cs", "8g", 0.1666, 0.178, 0.25], ["Ti", "4c", 0, 0.5648, 0.25], ["Te", "4c", 0, 0.8303, 0.25], ["S", "8e", 0.3738, 0, 0]]}}, "notes_on_the_results": {"notes": ["Through its 1 Te and 4 S, Ti shares edges with 2 Ti. That count leaves out Cs.", "The relaxed crystal is itself among the listed phases, one built by analogy with a form of K₂TiTeS₂.", "No moments survive from a start with parallel spins.", "The band gap is direct, at Γ."], "on_the_method": {"known_error": "On compounds with a large volume per atom in our tests, it missed measured formation enthalpies by 0.06 eV per atom and volumes by 1.7% on average. Its competing phases and elements may have used any of our builds. Put on one zero, their energies agreed within 0.13 meV per atom in nine of ten, but about one magnetic run in fifty ended in another state."}}, "run_times": {"relaxation_and_ground_state": ["The learned potential PET-MAD, first guess at the structure, which DFT may not use (12 atoms): 12 s on 4 vCPUs (Intel Xeon).", "r²SCAN+rVV10 single point, 3 runs (12 atoms): from 9 s (3×3×3 k-mesh) to 23 s (90 k-points) on 4 vCPUs (Intel Xeon), summing to 55 s.", "r²SCAN+rVV10 relaxation (12 atoms, 24 k-points, 5 steps): 20 s on 4 vCPUs (Intel Xeon).", "r²SCAN+rVV10 single point with band energies (12 atoms, 24 k-points, bands at 52 k-points): 6 s on 16 vCPUs (AMD EPYC).", "r²SCAN+rVV10 single point with band energies (12 atoms, 24 k-points, bands at 8 k-points): 12 s on 4 vCPUs (Intel Xeon).", "r²SCAN+rVV10+SOC single point with band energies (12 atoms, 3×3×3 k-mesh, bands at 9 k-points): 12 s on 16 vCPUs (Intel Xeon).", "Together these used 11 vCPU-minutes."]}}